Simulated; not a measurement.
{"formula": "CaFeAs2O7", "space_group": "P2_1/c", "property": "electric field gradients and quadrupole couplings", "method": {"name": "r²SCAN+U (U = 2.5 eV on Fe)", "program": "dft", "known_error": "In our tests on 74 crystals, none a known magnet or with a U, 83 quadrupole couplings lay typically 10% from the measured ones, but small ones can be far off, and in four salts with nearly degenerate d orbitals Fe's Mössbauer splittings were mostly 1.6 to 3 times too large."}, "notes": ["The gradients are for atoms at rest. Vzz is the tensor's principal value of largest size. A coupling is the size of eQVzz/h, for the isotope's tabulated quadrupole moment Q (Stone, IAEA, INDC(NDS)-0833, 2021). A site's number counts its element's sites in the structure's order.", "The gradients are those of the magnetic state, whose order, uneven filling of the orbitals or slight distortion can give a site a gradient or an asymmetry that the structure's symmetry forbids. Where it makes a site's atoms differ, the largest is given. An NQR line leaves out the hyperfine field of that order, which would split it.", "The remaining notes are on the crystal's structure and ground state.", "In our tests on oxides, the gap in r²SCAN with a U missed measured ones by 0.5 eV on average, and was about as often too wide as too narrow.", "r²SCAN+U can choose the wrong magnetic order, or give one to a crystal that really has none."], "caution": "The crystal's structure or ground state is in some doubt; see the notes after the results.", "structure": {"cell": {"a": 7.476, "b": 9.016, "c": 9.487, "beta": 111.67}, "sites": [["Ca", "4e", 0.2411, 0.0645, 0.0809], ["Fe", "4e", 0.3056, 0.0587, 0.6908], ["As", "4e", 0.0759, 0.7397, 0.7614], ["As", "4e", 0.4767, 0.7062, 0.0397], ["O", "4e", 0.0577, 0.6326, 0.6133], ["O", "4e", 0.1279, 0.2417, 0.7049], ["O", "4e", 0.1608, 0.5885, 0.264], ["O", "4e", 0.2455, 0.6498, 0.9212], ["O", "4e", 0.3704, 0.2045, 0.5525], ["O", "4e", 0.4788, 0.0794, 0.324], ["O", "4e", 0.4744, 0.6199, 0.6011]], "relaxed_in": "r²SCAN+U (U = 2.5 eV on Fe)", "starting_structure": "a calculated one from the Materials Project"}, "values": {"sites": {"Ca": {"Vzz_1e21_V_per_m2": 3.37, "asymmetry": 0.51, "isotope": "43Ca", "quadrupole_coupling_size_MHz": 3.33, "highest_NQR_line_MHz": 0.694}, "Fe": {"Vzz_1e21_V_per_m2": 15.6, "asymmetry": 0.53}, "As1": {"Vzz_1e21_V_per_m2": 13.1, "asymmetry": 0.04, "Vzz_axis": "towards a neighbouring O", "isotope": "75As", "quadrupole_coupling_size_MHz": 98.2, "highest_NQR_line_MHz": 49.1}, "As2": {"Vzz_1e21_V_per_m2": 11.6, "asymmetry": 0.26, "Vzz_axis": "towards a neighbouring O", "isotope": "75As", "quadrupole_coupling_size_MHz": 87.3, "highest_NQR_line_MHz": 44.2}, "O1": {"Vzz_1e21_V_per_m2": 13.9, "asymmetry": 0.11, "isotope": "17O", "quadrupole_coupling_size_MHz": 8.61, "highest_NQR_line_MHz": 2.58}, "O2": {"Vzz_1e21_V_per_m2": 13.6, "asymmetry": 0.25, "isotope": "17O", "quadrupole_coupling_size_MHz": 8.41, "highest_NQR_line_MHz": 2.49}, "O3": {"Vzz_1e21_V_per_m2": 14.1, "asymmetry": 0.14, "isotope": "17O", "quadrupole_coupling_size_MHz": 8.71, "highest_NQR_line_MHz": 2.6}, "O4": {"Vzz_1e21_V_per_m2": 14.5, "asymmetry": 0.64, "isotope": "17O", "quadrupole_coupling_size_MHz": 9.0, "highest_NQR_line_MHz": 2.53}, "O5": {"Vzz_1e21_V_per_m2": 13.4, "asymmetry": 0.1, "isotope": "17O", "quadrupole_coupling_size_MHz": 8.29, "highest_NQR_line_MHz": 2.48}, "O6": {"Vzz_1e21_V_per_m2": 13.4, "asymmetry": 0.2, "isotope": "17O", "quadrupole_coupling_size_MHz": 8.27, "highest_NQR_line_MHz": 2.46}, "O7": {"Vzz_1e21_V_per_m2": 13.0, "asymmetry": 0.28, "isotope": "17O", "quadrupole_coupling_size_MHz": 8.07, "highest_NQR_line_MHz": 2.38}}}, "ground_state": {"method": "r²SCAN+U", "program": "dft", "energy_above_hull_meV_per_atom": 19, "magnetic_order": "antiferromagnetic"}, "notes_on_the_results": {"notes": ["By Löwdin's projections, As1's p orbital along the axis of Vzz holds 0.66 electrons, and the two across it 0.66 each on average; As2's p orbital along the axis of Vzz holds 0.65 electrons, and the two across it 0.66 each on average. These counts move charge from anions to cations, so they compare only between sites with like neighbours, and to about 0.03 electron. In our tests an imbalance of under 0.2 electron followed the gradient poorly.", "The remaining notes are on the crystal's structure and ground state.", "The electrons with a U may settle in several states, and this is the lowest that a search found in this cell."]}, "run_times": {"this_property": ["r²SCAN+U single point with electric field gradients (88 atoms, 36 k-points, spin-polarised): 5.6 min on 16 vCPUs (AMD EPYC).", "r²SCAN+U single point (88 atoms, 36 k-points, spin-polarised): 7.6 min on 16 vCPUs (AMD EPYC).", "Together these used 3.5 vCPU-hours."]}}